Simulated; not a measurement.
{"formula": "RbBiF4", "space_group": "Pmmn", "property": "refractive index and optical absorption", "method": {"name": "r²SCAN by independent particles, moved to HSE06's gap, without excitons, local fields, phonons or spin–orbit coupling", "program": "dft", "known_error": "In our tests on 54 crystals with direct gaps over 1.2 eV, it missed the refractive index measured below the gap by 3% on average, while Abbe numbers were about a quarter too high, and absorption near the edge was often only half the measured."}, "notes": ["If p, d or f levels of Bi form a band edge, spin–orbit coupling mixes them, which can brighten a weak or forbidden transition, though not one that parity forbids.", "The onsets share the error of HSE06's gap. In our tests on 56 compounds of Tl, Pb or Bi, HSE06 without spin–orbit coupling missed the measured gap by 0.5 eV on average, and was usually too wide.", "Coordinates of k are in the reciprocal axes of the conventional cell.", "The remaining notes are on the crystal's structure and ground state.", "Without spin–orbit coupling, the gap in r²SCAN of a compound of Pb, Bi or Po can be far wider than the real one, as it is in PbTe and Bi₂Te₃.", "With spin–orbit coupling a gap in r²SCAN is usually too narrow, so it needn't be nearer the real one than the gap without."], "caution": "Some of these results are doubtful; see the notes after them.", "values": {"refractive_index_at_long_wavelengths": 1.62, "electronic_permittivity": 2.61, "refractive_index_at_589_nm": 1.64, "refractive_index_at_589_nm_by_polarisation": {"along a": 1.64, "along b": 1.64, "along c": 1.62}, "birefringence_at_long_wavelengths": 0.016, "birefringence_at_589_nm": 0.017, "abbe_number": 45, "onset_of_direct_absorption_at_1_per_μm_eV": 6.63, "onset_above_band_gap_eV": 0.12, "onset_of_direct_absorption_at_10_per_μm_eV": 6.68, "direct_absorption_at_589_nm_per_μm": 0, "efficiency_of_an_ideal_solar_cell_0.5_μm_thick_by_direct_absorption_percent": 0.0}, "structure": {"origin_choice": 2, "cell": {"a": 4.121, "b": 6.247, "c": 8.47}, "sites": [["Rb", "2a", 0.25, 0.25, 0.1236], ["Bi", "2a", 0.25, 0.25, 0.6235], ["F", "4e", 0.25, 0.0376, 0.8234], ["F", "4e", 0.25, 0.5423, 0.3967]], "relaxed_in": "r²SCAN", "starting_structure": "a calculated one from the Alexandria database"}, "ground_state": {"method": "r²SCAN", "program": "dft", "energy_above_hull_meV_per_atom": 19, "magnetic_order": "none"}, "notes_on_the_results": {"notes": ["Every transition is moved up by 0.88 eV, which makes the least direct gap 6.63 eV, as in HSE06. The band gap in HSE06 is 6.51 eV, and without phonons nothing is absorbed between the two.", "The transition across r²SCAN's least direct gap, at a point near k = (0.44, 0.02, 0.5), is weak: its Kane energy 2|p|²/m is 0.39 eV, as a mean over polarisations (0.00 along a, 0.00 along b and 1.2 along c). The first transition at that point whose mean Kane energy is 1 eV or more lies 0.11 eV higher. But absorption is strong just above that gap, so the transition across the least direct gap doesn't describe the edge.", "The polarisations' onsets lie close together: their spread, from where one reaches 1 per μm to where all do, is 0.06 eV.", "Up to 14 eV, the mean ε₂, smoothed by 0.1 eV, has 5 peaks, of which the lowest in energy and the most prominent are 2.5 at 6.9 eV, 2.6 at 7.4 eV, 3.9 at 8.8 eV and 2.4 at 10.7 eV.", "Spin–orbit coupling, which is left out, narrows the least direct gap by 0.77 eV, and may move the onsets by as much.", "The remaining notes are on the crystal's structure and ground state.", "The crystal lies 19 meV per atom above another structure of this formula, one built by analogy with a form of RbCeF₄, in space group Pnma."]}, "run_times": {"this_property": ["HSE06 single point with band energies (12 atoms, 45 k-points, bands at 11 k-points): 18 s on 16 vCPUs (Intel Xeon).", "r²SCAN single point with independent-particle optics (12 atoms, 90 k-points, 45-point k-mesh for the optics, 99 bands, k·p interpolation between the k-points): 52 s on 4 vCPUs (Intel Xeon).", "r²SCAN single point with independent-particle optics (12 atoms, 90 k-points, 1 k-point for the optics, 29 empty bands): 20 s on 4 vCPUs (Intel Xeon).", "Together these used 9.6 vCPU-minutes."]}}